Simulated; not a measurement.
{"formula": "CaWO4", "space_group": "I4_1/a", "property": "barrier to an ion's migration", "of": {"ion": "Ca", "charge": 2, "mechanism": "vacancy", "path": "the easiest"}, "method": {"name": "HSE06 in a supercell, on paths from nudged elastic bands in the learned potential PET-MAD", "program": "The DFT code, with UPET 0.3.1 and ASE 3.30 for the paths", "known_error": "In our tests on 21 barriers of charged defects in insulators, nearly all of them vacancies, HSE06 missed the measured one by 0.16 eV on average and was too low in 17, where r²SCAN missed by 0.13 eV."}, "notes": ["The barrier is the least energy, above the lowest form of one isolated vacancy, at which the hops that were found join into an endless path. The energy to make the vacancy, its binding to other defects, and zero-point motion are left out.", "The supercell has 96 atoms and repeats every 10.5 Å, with the crystal's lattice held. The vacancy is made by removing Ca²⁺, against a uniform background charge, so no polaron goes with it. The lattice is r²SCAN's, and HSE06's own could give another barrier. The potential has no notion of charge, so its own energies may be those of another charge.", "The potential's own figures and the size corrections come from structures that the learned potential PET-MAD relaxed and DFT didn't. The potential was trained on r²SCAN, and has no notion of charge.", "Each energy has its own size correction, for the strain between the defect and its periodic copies, which the potential finds in a cell of 192 atoms. By a sum over point charges, the charge's interaction with its copies makes the barrier too high by about 0.6 eV divided by the static permittivity, which wasn't calculated.", "HSE06 samples the supercell's whole zone with one special k-point.", "The search follows a limited number of forms and hops, and can miss a lower path.", "Fixed settings of the search for hops, unless a run says otherwise: BFGS relaxes the defect's forms to 0.015 eV/Å or for 150 steps, whichever comes first. Each hop is first relaxed halfway along, in up to 5 of the roomiest ways past the atoms in between. Only hops that may bear on a barrier, and a few more, get a band, by one of those ways. Another way gets one only if its middle lies below that band's top, so a lower way can be missed. A band starts with 5 to 9 images between its ends, and has springs of 1 eV/Å² and the improved tangent. FIRE moves it to 0.3 eV/Å or for 25 steps, and then, with its top image climbing and looser limits for the others, to 0.04 eV/Å or for 80 steps. A band that passes a resting place is split there. A top image that hasn't settled is then moved on its own, by BFGS. A hop is given up if its ends relax to other places, if over 0.12 eV/Å is left on its top image, or if an atom jumps over 2.2 Å between images. In a larger cell BFGS relaxes each form and saddle to 0.01 eV/Å or for 110 steps, with a saddle kept from moving along its unstable mode, or along its band if none is found. It counts as lost there if its fastest atom's distance to one of its 4 nearest neighbours changes by over 0.3 Å. Any band still running 120 minutes into the search is stopped, and so is any relaxation at 180 minutes.", "Fixed settings of the denser bands in PET-MAD: up to 12 hops that still have no saddle, and may decide the easiest path or the barrier that was asked for, get such bands from two starts, and keep the lower. Those have 7 to 35 images between their ends, whatever number the run has set, and springs of 5 eV/Å². FIRE moves them whole for up to 250 steps, and only then do their top images climb, by BFGS. They are given up 220 minutes into the search, and in this potential the search's other two limits on time are 180 minutes longer than usual.", "Fixed settings of DFT's correction of a hop: it takes up to 10 quasi-Newton steps, which start from the potential's force constants and move no atom over 0.2 Å. They end once the next is predicted to change the energy by under 0.02 eV, or 0.06 after the last that is allowed, and that change is added. A saddle whose first forces reach 0.15 eV/Å (rms) is also tested by a step off it, if any step is left. HSE06 takes its own such steps after the semilocal functional's, from that one's geometry and force constants wherever it has settled the cell.", "The values leave out spin–orbit coupling.", "The remaining notes are on the crystal's structure and ground state.", "In a wide-gap oxide of Ti, V, Nb, Ta, Mo or W, the gap in r²SCAN is typically 0 to 15% below the measured edge of absorption, by our tests."], "caution": "Some of these results are doubtful; see the notes after them.", "values": {"barrier_eV": 1.79, "path_crosses_the_crystal": "in all three directions", "hops_calculated_in_DFT": [{"between": "two Ca sites", "length_Å": 3.86, "direction": "along ⟨201⟩", "saddle_above_the_lowest_form_eV": 1.79}], "neighbours_of_the_moving_ion": {"at_the_limiting_saddle": "4 O at 2.10 to 2.39 Å", "nearest_other_atom_there": "O at 3.04 Å", "nearest_O_there_had_they_not_moved": "1.51 to 2.56 Å", "nearest_O_when_it_is_on_its_lattice_site": "8 at 2.44 to 2.47 Å"}, "size_correction_in_the_barrier_eV": -0.09, "by_the_learned_potential_alone": {"barrier_eV": 1.82, "energies_along_the_limiting_hop_without_size_correction_eV": [0.0, 0.3, 0.88, 1.47, 1.91, 1.48, 0.87, 0.31, 0.0], "limiting_hop_bows_by_Å": 0.2}}, "structure": {"origin_choice": 2, "cell": {"a": 5.243, "c": 11.342}, "sites": [["Ca", "4a", 0, 0.25, 0.125], ["W", "4b", 0, 0.25, 0.625], ["O", "16f", 0.1533, 0.0086, 0.711]], "relaxed_in": "r²SCAN", "starting_structure": "a measured one from the Crystallography Open Database"}, "ground_state": {"method": "r²SCAN", "program": "dft", "energy_above_hull_meV_per_atom": 0, "magnetic_order": "none"}, "notes_on_the_results": {"notes": ["For comparison, r²SCAN by the DFT code puts the limiting saddle 1.94 eV above the same form of the vacancy, with the same correction for the cell's size, where HSE06 has 1.79.", "On the vacancy as r²SCAN had relaxed it, HSE06 found forces of 0.38 eV/Å (rms), and took 1 step, which moved atoms by up to 0.02 Å. On the saddle as r²SCAN had relaxed it, HSE06 found forces of 0.38 eV/Å (rms), and took 1 step, which moved atoms by up to 0.04 Å.", "Of 2 candidate hops, the potential has a finished band for 1. Those with no finished band include one of 5.24 Å along a, whose roughly relaxed middle lies at 2.78 eV.", "In the supercell the potential has 1.91 eV for the saddle that limits its own easiest path, and on the same structures, with no atom moved, a second potential, PET-OMat, has 2.06 eV.", "The remaining notes are on the crystal's structure and ground state.", "An estimate puts this formula's other structure higher. It rests on a stored DFT result in the DFT code's r²SCAN+rVV10, shifted by a fit to the scale of the DFT code's r²SCAN. Only the shift depends on a structure that a learned potential relaxed."]}, "run_times": {"this_property": ["HSE06 single point, 6 runs: from 8 s (12 atoms, 3×3×3 k-mesh) to 98 s (95 atoms, 1 k-point, charged cell) on 16 vCPUs, summing to 7.0 min.", "r²SCAN single point, 5 runs: from 6 s (12 atoms, 3×3×3 k-mesh) to 38 s (95 atoms, 1 k-point, charged cell) on 4 vCPUs (AMD EPYC), summing to 2.5 min.", "The learned potential PET-MAD, relaxations and nudged elastic bands for a vacancy's hops, then single points of the smaller cell in PET-OMat (95 atoms, at least 1 path, minima and saddles relaxed again with 191 atoms): 2.5 min on 16 vCPUs (Intel Xeon).", "The learned potential PET-MAD, finite-difference Hessian to precondition DFT's steps, 2 runs (95 atoms): 2.8 to 2.9 min each on 4 vCPUs (AMD EPYC).", "Together these used 3.1 vCPU-hours."]}}